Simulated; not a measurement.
{"formula": "Fe2CrO5", "space_group": "C2/c", "property": "band gap", "method": {"name": "HSE06, without phonons or spin–orbit coupling", "program": "dft", "known_error": "In our tests on 44 magnetic insulators of 3d metals, HSE06 missed the measured gap, mostly an edge of absorption, by 0.7 eV on average, and was usually too wide."}, "notes": ["Whether the gap is direct is judged in the zone of the magnetic cell, which is twice as large as the crystal's primitive cell and folds its bands.", "The remaining notes are on the crystal's structure and ground state.", "r²SCAN+U can choose the wrong magnetic order, or give one to a crystal that really has none."], "caution": "The crystal's structure or ground state is in some doubt; see the notes after the results.", "structure": {"cell": {"a": 10.063, "b": 5.015, "c": 6.918, "beta": 111.61}, "sites": [["Fe", "8f", 0.1343, 0.4916, 0.2289], ["Cr", "4a", 0, 0, 0], ["O", "4e", 0, 0.8217, 0.25], ["O", "8f", 0.0833, 0.3359, 0.4531], ["O", "8f", 0.18, 0.1445, 0.145]], "relaxed_in": "r²SCAN+U (U = 2.5 eV on Fe and 1 eV on Cr)", "starting_structure": "a calculated one from the Alexandria database"}, "values": {"band_gap_eV": 2.0, "gap_type": "indirect", "least_direct_gap_eV": 2.1, "sizes_of_the_largest_moments_within_atomic_spheres_μB": {"Fe": 3.92, "Cr": 1.7, "O": 0.1}}, "ground_state": {"method": "r²SCAN+U", "program": "dft", "energy_above_hull_meV_per_atom": 60, "band_gap_eV": 0.68, "magnetic_order": "antiferromagnetic"}, "notes_on_the_results": {"notes": ["The remaining notes are on the crystal's structure and ground state.", "Learned potentials relaxed some other structures of this formula and put them higher, and DFT didn't calculate them, so one may still be lower.", "In its magnetic order, a distortion shifts atoms by up to 0.03 Å, which is averaged out in the structure that is given."]}, "run_times": {"this_property": ["HSE06 single point with band energies (32 atoms, 24 k-points, bands at 7 k-points, spin-polarised): 1.7 min on 16 vCPUs (AMD EPYC)."]}}